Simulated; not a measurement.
{"formula": "EuAu2In4", "space_group": "Pnma", "property": "relaxed structure and formation energy", "method": {"name": "r²SCAN", "program": "our DFT code", "known_error": "On alloys and other crystals with few anions or none in our tests, it missed measured formation enthalpies by 0.05 eV per atom and volumes by 1.5% on average. Its competing phases and elements may have used any of our builds. Put on one zero, their energies agreed within 0.13 meV per atom in nine of ten, but about one magnetic run in fifty ended in another state."}, "notes": ["A learned potential took the relaxation's first steps, and DFT finished it. No distortion of lower symmetry was looked for, except any that an order of spins or orbitals brings, so the crystal may be unstable against one.", "The values with spin–orbit coupling rest on a further run, with no atom moved and the spins started along c. All the others leave it out. In our tests on six compounds, our DFT code and VASP differed by 0.01 eV per atom on average in the coupling's effect on the formation energy.", "The hull is built from a list of measured and predicted phases of these elements, in the same method. Most of those were relaxed by a learned potential and then loosely by DFT, which in a few left the potential's cell as it was.", "In our tests the cohesive energies of 22 transition metals missed by 0.4 eV per atom on average, and a compound carries its elements' errors in proportion.", "The states at the Fermi level are averaged over about 0.1 eV.", "A label such as Au1 counts that element's sites, in the structure's order.", "The formation energy is relative to distorted bcc Eu (antiferromagnetic in r²SCAN), fcc Au and tetragonal In.", "r²SCAN puts Eu's filled 4f levels too high, which narrows the gap of a compound of divalent Eu or closes it, and its volume can be 5% too small.", "r²SCAN can choose the wrong magnetic order in a metal."], "caution": "Some of these results are doubtful; see the notes after them.", "structure": {"cell": {"a": 18.598, "b": 4.641, "c": 7.574}, "sites": [["Eu", "4c", 0.1429, 0.25, 0.033], ["Au", "4c", 0.2168, 0.25, 0.5396], ["Au", "4c", 0.4611, 0.25, 0.748], ["In", "4c", 0.0658, 0.25, 0.4827], ["In", "4c", 0.3114, 0.25, 0.2413], ["In", "4c", 0.3141, 0.25, 0.8338], ["In", "4c", 0.4649, 0.25, 0.3628]], "relaxed_in": "r²SCAN", "before_relaxation": {"source": "a measured one from the Crystallography Open Database", "space_group": "Pnma", "cell": {"a": 18.599, "b": 4.662, "c": 7.467}, "sites": [["Eu", "4c", 0.1419, 0.25, 0.0265], ["Au", "4c", 0.2187, 0.25, 0.5333], ["Au", "4c", 0.4603, 0.25, 0.7458], ["In", "4c", 0.0689, 0.25, 0.4912], ["In", "4c", 0.3112, 0.25, 0.2334], ["In", "4c", 0.3136, 0.25, 0.8285], ["In", "4c", 0.4647, 0.25, 0.3525]]}}, "values": {"formation_energy_eV_per_atom": -0.523, "energy_above_hull_meV_per_atom": 0, "cohesive_energy_eV_per_atom": 3.18, "band_gap_eV": 0.0, "states_at_fermi_level_per_eV_per_atom": 0.41, "unenhanced_sommerfeld_coefficient_mJ_per_K2_per_mol_of_atoms": 0.95, "density_g_per_cm3": 10.21, "volume_Å3_per_atom": 23.35, "magnetic_order": "antiferromagnetic", "kind_of_order_is_decided_in_this_method": false, "net_moment_μB_per_formula_unit": 0.0, "formation_energy_with_spin_orbit_eV_per_atom": -0.54, "band_gap_with_spin_orbit_eV": 0.0, "states_at_fermi_level_with_spin_orbit_per_eV_per_atom": 0.42, "dimensions_of_bonding": 3, "is_polar": false, "nearest_neighbours_Å": {"Au–In": 2.81, "Eu–In": 3.31}, "neighbours": {"Eu": "10 In at 3.31 to 3.70 Å and 4 Au (2 at 3.43 and 2 at 3.49 Å)", "Au1": "7 In at 2.83 to 2.87 Å and 2 Eu at 3.49 Å", "Au2": "7 In at 2.81 to 2.97 Å and 2 Eu at 3.43 Å", "In1": "4 Au (1 at 2.82, 1 at 2.84 and 2 at 2.97 Å), 5 In (1 at 3.22, 2 at 3.38 and 2 at 3.41 Å) and 1 Eu at 3.70 Å", "In2 and In4": "3 Au at 2.83 to 2.92 Å, 4 In at 3.00 to 3.38 Å and 3 Eu at 3.31 to 3.51 Å", "In3": "4 Au (1 at 2.81, 2 at 2.85 and 1 at 2.87 Å), 5 In (1 at 3.09, 2 at 3.36 and 2 at 3.41 Å) and 3 Eu (2 at 3.35 and 1 at 3.52 Å)"}, "lowest_mixture_of_other_formulas": [{"formula": "Eu2Au3In5", "space_group": "Cmc2_1", "share_of_atoms": 0.476, "formation_energy_eV_per_atom": -0.616, "structure_is_by_analogy": true}, {"formula": "AuIn2", "space_group": "Fm-3m", "share_of_atoms": 0.286, "formation_energy_eV_per_atom": -0.312, "structure_is_from": "the Materials Project"}, {"formula": "EuAuIn3", "space_group": "I4mm", "share_of_atoms": 0.238, "formation_energy_eV_per_atom": -0.555, "structure_is_by_analogy": true}], "energy_above_that_mixture_meV_per_atom": -8}, "measured": ["Measured at an unlisted temperature: a = 18.599 Å, b = 4.662 Å and c = 7.467 Å (Sarkar et al., Crystal Growth & Design, 2013; COD 4508133). The relaxed volume is 1.0% larger. In the measured cell, the relaxed fractional coordinates put every atom within 0.09 Å of its measured place.", "Measured: volume 23.12 Å³/atom (293 K, diffraction)."], "notes_on_the_results": {"notes": ["Another structure of this formula, one built by analogy with a form of YbAu₂In₄, in space group P2_1/m, is level with the crystal, and has nearly the same volume.", "The relaxed crystal is itself among the listed phases, one from the Materials Project, and the Materials Project or the COD lists a sample in its space group.", "The magnetic order is undecided, since the lowest states are too close to rank with confidence."]}, "run_times": {"relaxation_and_ground_state": ["The learned potential PET-OMat, first guess at the structure, which DFT may not use (28 atoms): 11 s on 4 vCPUs (Intel Xeon).", "Our DFT code, r²SCAN single point (28 atoms, 18 k-points, spin-polarised): 64 s on 4 vCPUs (AMD EPYC).", "Our DFT code, r²SCAN single point, 13 runs (spin-polarised): from 20 s (28 atoms, 56 k-points, light settings) to 4.6 min (56 atoms, 80 k-points) on 16 vCPUs, summing to 16 min.", "Our DFT code, r²SCAN relaxation, 4 runs (spin-polarised, 6 steps): from 74 s (28 atoms, 72 k-points) to 6.1 min (56 atoms, 80 k-points) on 16 vCPUs, summing to 12 min.", "Our DFT code, r²SCAN single point with band energies (56 atoms, 80 k-points, bands at 88 k-points, spin-polarised): 6.9 min on 16 vCPUs (AMD EPYC).", "Our DFT code, r²SCAN single point with density of states (56 atoms, 18 k-points, 144-point k-mesh for the density of states, spin-polarised): 88 s on 16 vCPUs (AMD EPYC).", "Our DFT code, r²SCAN+SOC single point with density of states (56 atoms, 18 k-points, 144-point k-mesh for the density of states): 13 min on 16 vCPUs (AMD EPYC).", "Together these used 13 vCPU-hours."]}}